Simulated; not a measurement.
{"fragment": "NH2", "formula": "H2N", "covered_by": "O*, 10 in the cell, or 9.9 a nm²", "face": "Rh(111)", "about": "Part of a network of reactions for the thermal atomic layer deposition of Rh on itself. The slab was cut from the crystal at rev-vdW-DF2's lattice (a = 3.811 Å), and is 6.6 Å thick, with its lowest 50% of atoms held. In rev-vdW-DF2's tests of this slab with Cl, CO and an adatom, a finer k-mesh than the energies' moved an energy of adsorption by up to 0.01 eV (0.6%), a wider cell (where the site was the same) by 0.04 eV (2.1%), and more held layers by 0.06 eV (3.0%), where the percentages are of those energies' mean size. The clean slab has no moment in rev-vdW-DF2, but r²SCAN+rVV10 has a magnetic state that is 3 meV an atom lower, which isn't used.", "method": "Plane-wave PAW DFT in our DFT code. rev-vdW-DF2 made the structures and vibrations, from starts that learned potentials proposed, and r²SCAN+rVV10, optB88-vdW and RPBE are single points on those structures. optB88-vdW is close kin to rev-vdW-DF2, so their agreement shows little. RPBE has no dispersion, so it binds large fragments too weakly, to the slab and to each other. A star marks what is adsorbed. Energies are electronic, with no zero-point energy unless they say so. PET-MAD ran with D3 dispersion. The slab is Rh64, with its lowest 32 atoms held, in a cell of 1.01 nm² by 22.5 Å, with a dipole correction. Its k-mesh is 2×2 shifted for structures and 3×3 shifted for energies, which are extrapolated from a Gaussian smearing of 0.2 eV. Each energy had a search for lower electronic states. rev-vdW-DF2's also tested for a magnet, and the other methods have spin only where it found one. In a bond or a structure the slab's atoms are marked (s) and the layer's (l), and z is from the slab's highest atom under the layer alone. Atoms count as bonded within 1.22 times the sum of their covalent radii plus 0.1 Å, and hollows of different stacking aren't told apart. Wavenumbers are with the slab held still, so by the reduced mass the stretch of a bond to one of its atoms is too low, by up to about half where that atom is much the lighter. The layer is held still too, so the stretch of a heavy atom's bond to one of its light atoms can be several times too low. The layer's copies are spectators, and whatever the equation names is added to them. Every structure has that same count, which stay whole on the slab but are arranged anew, and its energy is taken against the layer alone, as its own search arranged it, which needn't be the lowest way. What is added can squeeze the spectators into the rest of a small cell, which can cost more than on a wide face at this coverage. Only a metal atom that is added, bare or in a complex, may bond to spectators, and not if one of its ligands is their like. Any other bond to one counts as another species, and so as another step. Whether such a layer would form, or last at a process's temperature, isn't tested here.", "the_layer_alone_in_rev-vdW-DF2": {"copies_by_their_bonds": {"O to 3 Rh": 10}}, "known_errors": ["Against 9 binding energies of H, O and small molecules on Ru, Rh and Ir, derived from measurements, the mean absolute error was 0.33 eV (29% of the mean size) in rev-vdW-DF2, 0.49 (43%) in r²SCAN+rVV10, 0.33 (29%) in optB88-vdW and 0.29 (25%) in RPBE. In rev-vdW-DF2, all of them were too strong. RPBE's error is mostly that of NH₃ and two alkanes, which it binds too weakly or not at all. In rev-vdW-DF2, 7 differences between them of over 0.2 eV (0.61 on average) were 25% off, and 100% had the right sign. So rev-vdW-DF2 missed our pass mark (0.2 eV and 25%, with differences under 50% off and 85% right in sign). Trends between faces are barely tested. No measured case had a halogen, a precursor or a large ligand, or was on Mo or a compound.", "That check is of clean faces. Among spectators only two values were checked, water's binding among O on Ru and CO's barrier to burning among O on Rh (with 0.44 of a layer, against the measured 0.5), and the mean absolute error was 0.18 eV (20% of the mean size) in rev-vdW-DF2, 0.33 (37%) in r²SCAN+rVV10, 0.18 (21%) in optB88-vdW and 0.27 (30%) in RPBE. These are too few for a pass.", "A lower arrangement may exist. A fragment that is no step's reactant has seldom had such a start.", "Of 161 random states and tops on covered faces, a search twice as long from another seed found one lower by over 0.1 eV for 29 (18%), by 1.12 eV at most, and only a higher one for 25. It found one for 1 of the 2 that had none.", "In 14 random cases with no spin in the narrower cells, VASP's r²SCAN+rVV10 gave the saddles' heights over their two ends within 0.008 eV of this program's on average (1.0% of their mean size), and 0.04 eV at worst."], "search": "The learned potential PET-MAD relaxed 56 starts, and then 48 changes to the lowest. Some were set aside, as it bonded to a spectator (2 starts). Another learned potential relaxed the lowest again. DFT relaxed 5 of the proposed structures.", "reaction": "NH3(g) → NH2* + 0.5 H2(g)", "its_energy_eV": {"covered": {"rev-vdW-DF2": 0.21, "r²SCAN+rVV10": 0.03, "optB88-vdW": 0.23, "RPBE": 0.92, "range": "0.89 eV, 256% of their mean size (0.20 eV without RPBE)", "signs": "too near zero to tell"}, "clean": {"rev-vdW-DF2": -0.48, "r²SCAN+rVV10": -0.57, "optB88-vdW": -0.48, "RPBE": 0.08}}, "rise_from_the_clean_face_eV": {"rev-vdW-DF2": 0.7, "r²SCAN+rVV10": 0.61, "optB88-vdW": 0.72, "RPBE": 0.84, "range": "0.23 eV, 32% of their mean size (0.11 eV without RPBE)", "signs": "agree"}, "in_rev-vdW-DF2": {"bonded": "N to 2 Rh", "bonded_on_the_clean_face": "N to 2 Rh", "bonds_to_the_slab_Å": {"N1–Rh(s)": [2.04, 2.04]}, "own_bonds_Å": {"N1–H2": 1.03, "N1–H3": 1.03}, "bader_charge_e": -0.11, "bader_charges_e": {"N1": -0.92, "H2": 0.4, "H3": 0.4}, "work_function_eV": {"the_layer_alone": 6.58, "with_it": 5.92}, "wavenumbers_cm-1": "199 367 512 691 719 804 1500 3319 3420", "to_the_nearest_spectators_Å": ["N1–O(l) 2.81", "H3–O(l) 2.82", "N1–O(l) 2.83"], "structure_Å": "N1 0.00 0.00 1.56; H2 0.01 0.85 2.14; H3 0.01 -0.83 2.17; Rh(s) -1.28 -0.06 -0.03; Rh(s) 1.26 -0.05 -0.04; O(l) -2.63 -0.88 1.12; O(l) 1.24 -3.15 1.13; O(l) 2.63 -0.92 1.09"}, "run_times": ["a search for a fragment's layers with the learned potential PET-MAD (84 atoms): 712 s on 16 vCPUs (AMD EPYC).", "anneals by molecular dynamics, and relaxations with a learned potential, and not DFT (74 atoms): 93 s on one shared H100.", "relaxations with a learned potential, and not DFT, 2 runs (74 to 77 atoms): 1 to 2 s each on one shared H100.", "rev-vdW-DF2 relaxation of a slab in our DFT code, 10 runs (74 to 77 atoms): 32 to 180 s each on 16 vCPUs (AMD EPYC, Intel Xeon).", "rev-vdW-DF2 single point on a slab in our DFT code, with a search for lower electronic states, 3 runs (74 to 77 atoms): 22 to 362 s each on 16 vCPUs (AMD EPYC).", "a search for a fragment's poses with the learned potential PET-MAD (67 atoms): 59 s on 16 vCPUs (AMD EPYC).", "a search for a fragment's poses among spectators with the learned potential PET-MAD (77 atoms): 122 s on 16 vCPUs (Intel Xeon).", "r²SCAN+rVV10 single point on a slab in our DFT code, with a search for lower electronic states, 2 runs (74 to 77 atoms): 106 to 195 s each on 16 vCPUs (AMD EPYC, Intel Xeon).", "optB88-vdW single point on a slab in our DFT code, with a search for lower electronic states, 2 runs (74 to 77 atoms): 40 to 52 s each on 16 vCPUs (AMD EPYC).", "RPBE single point on a slab in our DFT code, with a search for lower electronic states, 2 runs (74 to 77 atoms): 33 to 72 s each on 16 vCPUs (AMD EPYC, Intel Xeon).", "rev-vdW-DF2 force constants of an adsorbate by finite differences in our DFT code (77 atoms): 715 s on 16 vCPUs (Intel Xeon)."]}